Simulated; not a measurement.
{"formula": "V5SiB2", "space_group": "I4/mcm", "property": "phonon-limited electrical resistivity", "method": {"name": "Harmonic phonons and their coupling to the electrons by linear response in r²SCAN, without spin–orbit coupling, and then the Boltzmann equation, whose result our own script scales to the converged plasma energy", "program": "dft", "known_error": "In our tests it gave 0.35 to 1.6 times the measured resistivities of 37 compounds, and typically 0.85 times."}, "notes": ["The mesh of phonons stands for a supercell 12 Å wide. The electrons' smearing of 0.4 eV, with which the phonons were calculated, can hide a weak charge-density wave. For the sums over the Fermi surface, the phonons and their coupling were interpolated onto a much denser mesh.", "The resistivity that is given without an axis is the inverse of the conductivity's mean over directions, the mean free path is a mean too, and the plasma energy a root mean square.", "In our tests on 20 superconductors, λ in r²SCAN was typically 1.5 times the value inferred from experiment."], "caution": "Some of these results are doubtful; see the notes after them.", "structure": {"cell": {"a": 5.754, "c": 10.697}, "sites": [["V", "4c", 0, 0, 0], ["V", "16l", 0.1696, 0.6696, 0.1372], ["Si", "4a", 0, 0, 0.25], ["B", "8h", 0.3847, 0.8847, 0]], "relaxed_in": "r²SCAN", "starting_structure": "a measured one from the Crystallography Open Database"}, "values": {"resistivity_300K_microohm_cm": 23, "resistivity_by_axis_300K_microohm_cm": {"a": 24, "c": 20}, "resistivity_rise_300K_percent_per_K": 0.45, "resistivity_77K_microohm_cm": 1.2, "resistivity_of_8nm_wire_along_best_of_three_axes_300K_microohm_cm": 39, "current_weighted_mean_free_path_300K_nm": 7.9, "drude_lifetime_300K_fs": 22, "electronic_thermal_conductivity_by_wiedemann_franz_300K_W_per_m_K": 32, "plasma_energy_eV": 3.1, "plasma_energy_by_axis_eV": {"a": 3.0, "c": 3.3}, "root_mean_square_fermi_speed_1e6_m_per_s": 0.31, "states_of_both_spins_at_fermi_level_per_eV_per_atom": 0.41, "electron_phonon_coupling_lambda": 0.21, "transport_electron_phonon_coupling": 0.22, "phonon_energy_below_which_half_of_the_transport_coupling_lies_meV": 34, "phonon_energy_below_which_half_of_the_resistivity_at_77K_lies_meV": 28}, "ground_state": {"method": "r²SCAN", "program": "dft", "energy_above_hull_meV_per_atom": 0, "magnetic_order": "none"}, "notes_on_the_results": {"notes": ["In μΩ cm, the resistivity is 1207 times the transport coupling, λ_tr, over the square of the plasma energy in eV, times 0.83 for how fully 300 K excites the phonons, and times 0.99 for the rest: the current favours the states that scatter least, and the bands change within kT of the Fermi level. The rise with temperature and the value at 77 K are by Ziman's formula, which at 77 K lay 10 to 80% above the full Boltzmann equation in our tests.", "The wire is a square one along c, the best of three directions at right angles, whose walls scatter every electron diffusely. Wires in other directions may differ: in our two tests on cubic metals, they gave up to 7% more in NiAl, and about twice as much in ReO₃.", "The mean free path isn't scaled to the converged plasma energy, and its convergence with the mesh for the Fermi surface wasn't checked. With an eighth of the points on the mesh for the Fermi surface, the resistivity comes out 1% lower, and the wire's differs by 1%. The full mesh's density of states is within 3% of the converged one. The phonons' own mesh wasn't refined."]}, "run_times": {"this_property": ["r²SCAN single point, 2 runs (16 atoms): 6 s (75 k-points) and 19 s (600 k-points) on 4 vCPUs (AMD EPYC).", "r²SCAN relaxation (16 atoms, 245 k-points, 3 steps): 6 s on 16 vCPUs (AMD EPYC).", "r²SCAN DFPT electron–phonon coupling with its ground state, Boltzmann resistivity and Eliashberg equations (16 atoms, 6×6×6 k-mesh, 2×2×2 q-mesh, 14×14×14 fine k- and q-mesh): 16 min on 60 vCPUs (Intel Xeon).", "Together these used 16 vCPU-hours."]}}